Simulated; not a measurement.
{"formula": "BiSnSbO6", "space_group": "P-31c", "property": "point defect", "of": {"defect": "Dy on Bi's site"}, "method": {"name": "r²SCAN supercell at one k-point, searched from several starting structures in PBEsol, corrected for its size, and set against HSE06's band edges, with the 4f electrons of Dy held in the core, as many as Dy³⁺ has", "program": "VASP 6.6.1, with our DFT code for the band edges and the permittivity, and pydefect 0.10.1 for the correction", "known_error": "This sort of defect wasn't checked systematically, but donors' levels deeper than 0.1 eV were 0.4 eV from measured ones on average, and anion vacancies' 0.6 eV; any level at which the 4f shell of Dy gains or loses an electron is missing, and so is any charge that needs one; formation energies were 0.5 eV off for Schottky and Frenkel pairs, nearly all in halides, and a like calculation of neutral oxygen vacancies was 0.8 eV off."}, "notes": ["Charges from +2 to −2 were calculated, in a supercell of 72 atoms whose images lie 9.9 Å apart. There, at one mean-value k-point, away from Γ, VASP relaxed 17 defect structures with PBEsol, and then, with r²SCAN, the best at each charge that the defect held. A relaxation stops, often at its first step in the second functional, once it is predicted to gain under 4 meV more in the first or 8 meV in the second, and that gain is counted. One that runs out of steps may have up to 50 meV left. The size correction (after Kumagai and Oba) uses a static permittivity of 23 to 24 by axis.", "The 4f electrons of Dy are held in the core, so any band edge, level or trapping that they would bring is left out.", "O₂ is taken as no richer than at 1000 K and 1 bar, and all else is at 0 K.", "An electron that might trap itself beside it wasn't sought. Only the nearest neighbours are listed, so longer bonds may be left out. In such a compound of Bi, HSE06's gap may be too wide as well as too narrow, and the levels' depths err with it. The edges' error also passes into the formation energies of charged states, and of those with a shallow or localised carrier.", "The remaining notes are on the crystal's structure and ground state.", "With spin–orbit coupling a gap in r²SCAN is usually too narrow, so it needn't be nearer the real one than the gap without."], "caution": "Some of these results are doubtful; see the notes after them.", "values": {"host_band_gap_eV": 3.44, "stable_charges": [0], "transition_levels": [], "formation_energy_with_fermi_level_at_valence_band_top_eV": {"0": 0.17}, "formation_energy_with_fermi_level_in_mid_gap_eV": 0.17, "growth_for_these_energies": {"favours_the_defect": "most", "chemical_potentials_from_elements_at_0_K_eV": {"Dy": -7.03, "Bi": -0.23}, "in_equilibrium_with": ["the phases into which the crystal would decompose, in its place", "solid BiSbO₄ from the Materials Project", "solid DySbO₄ from the Materials Project"]}}, "structure": {"cell": {"a": 5.359, "c": 9.925}, "sites": [["Bi", "2b", 0, 0, 0], ["Sn", "2c", "1/3", "2/3", 0.25], ["Sb", "2d", "2/3", "1/3", 0.25], ["O", "12i", 0.0104, 0.3699, 0.6395]], "relaxed_in": "r²SCAN", "starting_structure": "a calculated one from the Alexandria database"}, "ground_state": {"method": "r²SCAN", "program": "our DFT code", "energy_above_hull_meV_per_atom": 29, "magnetic_order": "none"}, "notes_on_the_results": {"notes": ["Aligned by the mean electrostatic potential, HSE06's valence-band top lies 0.48 eV below r²SCAN's, and its conduction-band bottom 0.21 eV above r²SCAN's, whose gap is 2.75 eV with the supercell's settings. These values leave out spin–orbit coupling, which narrows the ground state's gap by 0.38 eV. Unless it is said below, a deep level stays put while those edges move, so its depth changes by that edge's shift.", "The defect is neutral at every Fermi level, with no level in the gap.", "At a charge of 0, it has 6 O at 2.33 Å, where Bi had 6 O at 2.40 Å.", "These energies put the crystal 29 meV per atom above its competing phases of other formulas, which is within the functional's error, so it is taken as level with them, which narrows the chemical potentials' range or fixes them.", "With the Fermi level at the valence-band top, the formation energy is 1.91 eV at a charge of +2. By these runs that charge is never stable, and in a larger cell the defect may not keep it.", "The remaining notes are on the crystal's structure and ground state.", "Without spin–orbit coupling, a wide gap in r²SCAN of an oxide of Bi is typically within about 10% of the measured edge of absorption."]}, "run_times": {"this_property": ["Our DFT code, r²SCAN single point (18 atoms, 48 k-points): 13 s on 4 vCPUs (AMD EPYC).", "Our DFT code, HSE06 single point (18 atoms, 48 k-points): 42 s on 16 vCPUs (AMD EPYC).", "Our DFT code, r²SCAN single point with band energies (18 atoms, 75 k-points, bands at 4 k-points): 10 s on 4 vCPUs (AMD EPYC).", "Our DFT code, r²SCAN DFPT Γ-point phonons, permittivity and Born charges with their ground state (18 atoms, 48 k-points, further k-points of its own for the field's response): 47 s on 16 vCPUs (AMD EPYC).", "pydefect, finite-size charge corrections, 16 runs: 2 to 3 s each on 4 vCPUs, summing to 33 s.", "Its runs, timed or not, include those on the perfect crystal, and any on an element, but not those behind its hull of competing phases."]}}